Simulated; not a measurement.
{"formula": "Ni5Ga2Sb", "space_group": "I4/mmm", "property": "plasma frequency and Fermi velocity", "method": {"name": "r²SCAN", "program": "The DFT code and BoltzTraP2 26.3.1", "known_error": "In our tests on 28 metals, its plasma frequencies missed the measured ones by 13% in the median and were mostly too high, most of all in the magnets Fe and FeSn, at 1.7 and 2.6 times the measured."}, "notes": ["BoltzTraP2 interpolated the bands from 1368 irreducible k-points. The sums over the Fermi surface are at 300 K, without spin–orbit coupling. The plasma frequency is Drude's, unscreened. All electrons are taken to have one mean free path λ, which isn't calculated. Correlations that make electrons heavier are left out.", "These are the figures of the magnetic order that is given, and can change much with that order."], "caution": "The crystal's structure or ground state is in some doubt; see the notes after the results.", "structure": {"cell": {"a": 3.746, "c": 14.005}, "sites": [["Ni", "2a", 0, 0, 0], ["Ni", "8g", 0, 0.5, 0.1317], ["Ga", "4e", 0, 0, 0.2448], ["Sb", "2b", 0, 0, 0.5]], "relaxed_in": "r²SCAN", "starting_structure": "a calculated one from the Alexandria database"}, "values": {"plasma_frequency_eV": 3.93, "rms_fermi_velocity_1e5_m_per_s": 4.0, "resistivity_times_mean_free_path_1e-16_ohm_m2": 13.8, "lowest_plasma_frequency_eV": 3.32, "highest_plasma_frequency_eV": 4.2, "resistivity_times_mean_free_path_along_best_axis_1e-16_ohm_m2": 12.1, "resistivity_times_mean_free_path_along_worst_axis_1e-16_ohm_m2": 19.6, "spin_polarisation_of_current_percent": 24}, "ground_state": {"method": "r²SCAN", "program": "dft", "energy_above_hull_meV_per_atom": 93, "magnetic_order": "ferromagnetic", "kind_of_order_is_decided_in_this_method": false}, "notes_on_the_results": {"notes": ["The plasma frequency is 4.20 eV in the ab plane and 3.32 along c, with a root mean square of 3.93.", "The resistivity times λ is 12.1 × 10⁻¹⁶ Ω m² in the ab plane and 19.6 along c, with a harmonic mean of 13.8.", "The mean plasma frequency is 3.10 eV for the majority spin and 2.42 eV for the minority spin, which add in squares. In these sums the two spins have 0.22 and 0.23 states per eV and atom, with root-mean-square velocities of 4.50 and 3.45 × 10⁵ m/s. With one relaxation time, the current's spin polarisation is 24%, in favour of the majority spin.", "The remaining notes are on the crystal's structure and ground state.", "The magnetic order is undecided, since the lowest states are too close to rank with confidence. DFT often gives a metal weak moments that the real one lacks, so this one's may not be real."]}, "run_times": {"this_property": ["r²SCAN single point with band energies, 8 runs (8 atoms, 1,125 k-points, spin-polarised): from 16 s (bands at 212 k-points) to 28 s (bands at 684 k-points) on 16 vCPUs (AMD EPYC), summing to 3.0 min.", "BoltzTraP2, band interpolation and Boltzmann transport, 4 runs (8 atoms, 12 bands): from 8 s (87 irreducible k-points) to 19 s (1,368 irreducible k-points) on 4 vCPUs (Intel Xeon), summing to 49 s.", "Together these used 51 vCPU-minutes."]}}